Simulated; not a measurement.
{"material": "amorphous Zr₈₁Ba₁₉ oxide", "family": "optical oxide films and glasses", "design": {"base": "Zr", "second": "Ba", "second_percent": 19, "third": null, "third_percent": 0, "fourth": null, "fourth_percent": 0}, "nominal_atomic_percent": {"Ba": 6.76, "O": 64.41, "Zr": 28.83}, "method": "One cell of this glass, which learned potentials quenched from the melt and DFT then relaxed. One cell's values scatter about the glass's. Springs kept the hot anions from pairing. So fast a quench leaves more disorder than a real glass has, and the composition may really crystallise or unmix. VASP then calculated the cells in r²SCAN+rVV10 at one k-point, without spin. A learned potential proposes how the ions follow a strain or a field, and directions in which it slides are pinned. That can leave one cell's modulus a fifth too high. The moduli are Voigt's averages, an upper bound. Neighbours are counted within 1.32 times the cation's usual distance to its three nearest anions, and their means are over the cations. The mean bond length averages each kind of bond's median. The formation energy is from the elements' crystals and molecules, with no correction. The electrons' responses are plain r²SCAN's. The spectrum is of independent electrons on a finer mesh, with the empty bands raised by HSE06's shift. Tauc's line is fitted where α is 30,000 to 200,000 per cm, and no gap is given where it ends well below the cells' lowest transitions. The index is at 633 nm, from ε∞ in a finite field, with that spectrum's dispersion.", "check_against_measurements": {"summary": "Against measurements on dense films and bulk glasses of oxides and oxynitrides, this method's mean error, and its root-mean-square error in a change, were: density 1% low and 5% (45 cases); Young's modulus 18% low and 21% (29 cases); index 1% high and 3% (34 cases); dielectric constant κ 3% low and 37% (76 cases); Tauc gap 13% low and 23% (31 cases, and 1 with no value). Over amorphous materials of all sorts, they were 1% high and 2% for 50 bond lengths, and 1% high and 13% for 53 coordination numbers. No formation energy or thermal conductivity was compared.", "properties": {"density": {"bar": "met", "least_change_taken_as_resolved": "12%"}, "Young's modulus": {"bar": "missed, with an error in a change of 21% (23% among films), against a bar of 11% and 64% for predicting no change", "least_change_taken_as_resolved": "26%"}, "refractive index": {"bar": "missed, with an error in a change of 4.1% among films, against a bar of 3.5% and 19% for predicting no change", "least_change_taken_as_resolved": "7%"}, "dielectric constant κ": {"bar": "missed, with an error in a change of 37% (45% among films), against a bar of 15% and 90% for predicting no change", "least_change_taken_as_resolved": "57%"}, "Tauc gap": {"bar": "missed, with an error in a change of 23%, against a bar of 9% and 39% for predicting no change", "least_change_taken_as_resolved": "26%"}, "mean bond length": {"bar": "missed, with an error in a change of 2.7% among films, against a bar of 2% and 22% for predicting no change", "least_change_taken_as_resolved": "4%"}, "mean coordination number": {"bar": "missed, with an error in a change of 13% (15% among films), against a bar of 10% and 69% for predicting no change", "least_change_taken_as_resolved": "17%"}}}, "known_limit": "In the comparison with measurements, five of nine films with much La or Zr had a calculated κ of 1.6 to 1.8 times the measured one, though two of LaLuO₃ had a third too little. So a rise in κ that comes from adding either may not be real.", "atoms_in_the_cell": {"Ba": 7, "O": 65, "Zr": 29}, "density_g_per_cm3": 5.531, "youngs_modulus_gpa": 120.618, "mean_coordination": 6.667, "mean_bond_length_angstrom": 2.306, "formation_energy_ev_per_atom": -3.613, "static_dielectric_constant": 24.003, "refractive_index": 2.115, "tauc_gap_ev": 5.329, "bulk_modulus_gpa": 115.125, "shear_modulus_gpa": 45.503, "electronic_dielectric_constant": 4.327, "hse06_gap_between_levels_at_gamma_ev": 5.169, "failures": [], "structure_from_the_learned_potential": {"cubic_cell_side_angstrom": 11.161, "positions_angstrom": {"Ba": [[9.797, 3.039, 3.581], [6.484, 1.106, 5.572], [7.434, 9.444, 0.421], [6.866, 8.337, 5.71], [2.328, 1.884, 3.935], [2.63, 4.519, 1.639], [2.37, 6.281, 8.797]], "O": [[5.163, 0.807, 1.789], [10.59, 0.143, 1.993], [8.202, 0.634, 1.769], [0.119, 6.636, 7.319], [10.115, 2.563, 9.811], [11.096, 9.797, 4.122], [5.708, 2.175, 10.839], [3.08, 2.566, 10.566], [2.957, 0.074, 9.201], [7.346, 3.071, 8.567], [3.626, 2.403, 5.982], [2.334, 9.425, 10.927], [2.7, 8.908, 7.888], [3.275, 3.771, 8.159], [4.534, 8.623, 4.414], [2.399, 9.035, 2.372], [4.952, 9.248, 1.258], [9.916, 0.846, 7.398], [7.19, 2.773, 3.476], [4.257, 7.802, 9.907], [0.216, 4.137, 5.602], [7.093, 5.863, 2.559], [2.526, 0.569, 1.356], [9.018, 0.019, 4.961], [7.27, 11.083, 7.73], [9.039, 8.792, 9.676], [6.613, 7.196, 11.052], [1.766, 6.176, 3.558], [4.036, 4.365, 4.106], [9.501, 5.982, 10.188], [6.133, 3.687, 5.859], [8.552, 8.464, 3.015], [5.465, 10.805, 10.09], [2.051, 8.145, 5.088], [8.947, 8.681, 7.1], [1.88, 6.731, 0.7], [4.321, 6.574, 2.15], [4.232, 5.185, 10.809], [8.389, 2.923, 0.532], [3.717, 11.113, 4.316], [0.828, 4.837, 10.507], [4.94, 1.837, 8.367], [10.549, 6.983, 4.452], [8.782, 2.903, 5.947], [9.596, 4.334, 7.949], [8.415, 0.353, 10.116], [4.718, 10.304, 6.848], [10.124, 5.807, 1.89], [11.072, 8.48, 1.472], [0.37, 7.881, 9.708], [1.91, 0.107, 6.398], [5.397, 6.125, 5.187], [7.849, 6.241, 7.987], [1.104, 2.329, 8.225], [6.091, 8.408, 8.176], [0.172, 11.022, 10.546], [6.769, 10.362, 3.608], [8.131, 5.399, 4.884], [5.515, 3.865, 1.894], [2.824, 5.829, 6.096], [11.081, 9.863, 7.706], [5.274, 5.217, 8.069], [0.246, 2.448, 0.918], [6.717, 4.751, 10.37], [0.097, 1.638, 5.24]], "Zr": [[0.947, 2.939, 10.259], [4.88, 3.707, 9.563], [1.267, 9.76, 9.144], [7.852, 4.45, 6.741], [9.757, 1.256, 0.347], [4.512, 9.552, 8.732], [6.706, 2.15, 1.605], [9.692, 7.286, 8.411], [0.79, 5.981, 5.596], [10.545, 2.737, 7.022], [4.919, 10.179, 3.0], [4.216, 4.343, 6.338], [6.741, 1.167, 9.17], [1.079, 10.355, 1.161], [3.683, 6.753, 4.262], [9.056, 10.307, 8.347], [2.96, 1.643, 7.716], [0.816, 8.086, 3.323], [9.048, 10.428, 3.214], [3.47, 7.996, 0.705], [6.18, 6.709, 9.146], [8.932, 6.545, 3.265], [5.869, 5.664, 0.925], [11.079, 6.716, 0.229], [6.139, 4.53, 3.886], [3.985, 0.811, 11.127], [3.143, 9.77, 5.774], [10.943, 10.956, 5.874], [8.701, 4.108, 9.89]]}}, "structure_relaxed_by_dft": {"cubic_cell_side_angstrom": 11.174, "positions_angstrom": {"Ba": [[9.788, 3.05, 3.599], [6.508, 1.11, 5.581], [7.422, 9.464, 0.423], [6.867, 8.38, 5.716], [2.298, 1.895, 3.939], [2.66, 4.517, 1.633], [2.385, 6.283, 8.819]], "O": [[5.17, 0.82, 1.798], [10.584, 0.101, 1.971], [8.203, 0.647, 1.78], [0.124, 6.628, 7.327], [10.129, 2.564, 9.839], [11.098, 9.803, 4.128], [5.715, 2.183, 10.856], [3.084, 2.561, 10.573], [2.967, 0.068, 9.207], [7.331, 3.088, 8.593], [3.613, 2.415, 5.989], [2.32, 9.411, 10.914], [2.719, 8.916, 7.877], [3.292, 3.778, 8.174], [4.523, 8.642, 4.409], [2.401, 9.042, 2.358], [4.932, 9.304, 1.236], [9.939, 0.837, 7.419], [7.2, 2.777, 3.488], [4.277, 7.817, 9.906], [0.21, 4.139, 5.605], [7.111, 5.87, 2.564], [2.534, 0.546, 1.351], [9.022, 0.012, 4.98], [7.275, 11.103, 7.744], [9.053, 8.81, 9.701], [6.614, 7.219, 11.077], [1.767, 6.18, 3.56], [4.048, 4.388, 4.117], [9.523, 5.99, 10.193], [6.139, 3.693, 5.872], [8.564, 8.472, 3.006], [5.478, 10.82, 10.094], [2.045, 8.152, 5.088], [8.936, 8.699, 7.118], [1.903, 6.729, 0.68], [4.338, 6.599, 2.148], [4.247, 5.187, 10.825], [8.395, 2.935, 0.54], [3.69, 11.131, 4.316], [0.832, 4.837, 10.527], [4.94, 1.831, 8.383], [10.561, 6.985, 4.46], [8.782, 2.891, 5.966], [9.603, 4.316, 7.965], [8.416, 0.357, 10.132], [4.744, 10.306, 6.834], [10.143, 5.814, 1.893], [11.105, 8.478, 1.468], [0.364, 7.886, 9.704], [1.905, 0.102, 6.431], [5.411, 6.148, 5.194], [7.874, 6.241, 8.004], [1.105, 2.351, 8.242], [6.117, 8.426, 8.185], [0.177, 11.047, 10.531], [6.763, 10.37, 3.613], [8.155, 5.38, 4.884], [5.522, 3.878, 1.911], [2.829, 5.842, 6.11], [11.077, 9.843, 7.712], [5.287, 5.238, 8.073], [0.248, 2.444, 0.945], [6.733, 4.776, 10.385], [0.089, 1.625, 5.251]], "Zr": [[0.949, 2.932, 10.291], [4.899, 3.714, 9.566], [1.277, 9.773, 9.133], [7.861, 4.459, 6.753], [9.762, 1.26, 0.353], [4.533, 9.566, 8.725], [6.713, 2.162, 1.609], [9.723, 7.316, 8.426], [0.796, 5.988, 5.601], [10.56, 2.731, 7.028], [4.903, 10.2, 3.003], [4.225, 4.355, 6.346], [6.743, 1.175, 9.183], [1.071, 10.347, 1.138], [3.69, 6.754, 4.26], [9.059, 10.327, 8.365], [2.956, 1.652, 7.729], [0.819, 8.101, 3.335], [9.042, 10.438, 3.219], [3.482, 8.006, 0.695], [6.198, 6.722, 9.158], [8.946, 6.55, 3.273], [5.889, 5.672, 0.932], [11.105, 6.71, 0.224], [6.15, 4.538, 3.896], [3.992, 0.809, 11.147], [3.144, 9.779, 5.78], [10.948, 10.949, 5.885], [8.713, 4.118, 9.904]]}}, "run_times": ["melt and quench on the learned potential PET-MAD-S 1.6 (with VASP's single points, to correct its pressure), 6 runs (99 to 101 atoms): 7,111 to 7,963 s each on 4 vCPUs (AMD EPYC).", "r²SCAN+rVV10 relaxation in VASP, 6 runs (99 to 101 atoms): 532 to 813 s each on 16 vCPUs (AMD EPYC, Intel Xeon).", "r²SCAN response to a field in VASP, 4 runs (99 to 101 atoms): 1,458 to 3,001 s each on 16 vCPUs (AMD EPYC, Intel Xeon).", "r²SCAN+rVV10 force constants in VASP, 4 runs (99 to 101 atoms): 528 to 794 s each on 16 vCPUs (AMD EPYC, Intel Xeon).", "r²SCAN+rVV10 elastic constants in VASP, 5 runs (99 to 101 atoms): 745 to 1,268 s each on 16 vCPUs (AMD EPYC, Intel Xeon).", "HSE06 levels in VASP, 4 runs (99 to 101 atoms): 274 to 446 s each on 16 vCPUs (AMD EPYC).", "r²SCAN optical spectrum in VASP, 4 runs (99 to 101 atoms): 796 to 1,240 s each on 16 vCPUs (AMD EPYC, Intel Xeon).", "r²SCAN+rVV10 elastic constants in VASP, with no result: 1,467 s on 16 vCPUs (AMD EPYC)."]}